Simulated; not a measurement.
{"formula": "U4Os7Ge6", "space_group": "Im-3m", "property": "plasma frequency and Fermi velocity", "method": {"name": "r²SCAN", "program": "The DFT code and BoltzTraP2 26.3.1", "known_error": "In our tests on 28 metals, its plasma frequencies missed the measured ones by 13% in the median and were mostly too high, most of all in the magnets Fe and FeSn, at 1.7 and 2.6 times the measured."}, "notes": ["BoltzTraP2 interpolated the bands from 455 irreducible k-points. The sums over the Fermi surface are at 300 K, without spin–orbit coupling. The plasma frequency is Drude's, unscreened. All electrons are taken to have one mean free path λ, which isn't calculated. Correlations that make electrons heavier are left out.", "In reality an actinide's 5f bands are much changed by spin–orbit coupling and by correlation, which are left out, so these figures are only a rough guide wherever those bands reach the Fermi level.", "These are the figures of the magnetic order that is given, and can change much with that order.", "The remaining notes are on the crystal's structure and ground state.", "A partly filled 5f shell has several states in r²SCAN, and a calculation can end in one that is up to 0.1 eV per atom above the lowest, with another gap and another ranking of the magnetic orders. In our tests, r²SCAN's volumes for metals with moments on uranium ran from 4% too small to 7% too large.", "DFT can miss strong correlation in the 5f bands of uranium, so the real states at the Fermi level may be quite different.", "r²SCAN can give a metal moments that are too large, or that the real one lacks, and can choose the wrong order."], "caution": "The crystal's structure or ground state is in some doubt; see the notes after the results.", "values": {"plasma_frequency_eV": 2.15, "rms_fermi_velocity_1e5_m_per_s": 1.66, "resistivity_times_mean_free_path_1e-16_ohm_m2": 21.5, "spin_polarisation_of_current_percent": -25}, "structure": {"cell": {"a": 8.348}, "sites": [["U", "8c", 0.25, 0.25, 0.25], ["Os", "2a", 0, 0, 0], ["Os", "12d", 0.25, 0, 0.5], ["Ge", "12e", 0.3102, 0, 0]], "relaxed_in": "r²SCAN", "starting_structure": "a calculated one from the Materials Project"}, "ground_state": {"method": "r²SCAN", "program": "dft", "energy_above_hull_meV_per_atom": 0, "magnetic_order": "ferromagnetic"}, "notes_on_the_results": {"notes": ["The mean plasma frequency is 1.31 eV for the majority spin and 1.71 eV for the minority spin, which add in squares. In these sums the two spins have 0.92 and 0.19 states per eV and atom, with root-mean-square velocities of 1.11 and 3.17 × 10⁵ m/s. With one relaxation time, the current's spin polarisation is 25%, in favour of the minority spin.", "The remaining notes are on the crystal's structure and ground state.", "The ground state's moments on uranium are the spins alone, without the orbital moments that spin–orbit coupling brings. The real moments on uranium, and their order, may be quite different, and in many such metals they vanish."]}, "run_times": {"this_property": ["r²SCAN single point with band energies, 10 runs (17 atoms, 7×7×7 k-mesh, spin-polarised): from 20 s (bands at 20 k-points) to 1.8 min (bands at 320 k-points) on 16 vCPUs (AMD EPYC), summing to 9.6 min.", "BoltzTraP2, band interpolation and Boltzmann transport, 5 runs (17 atoms, 23 bands): from 6 s (20 irreducible k-points) to 18 s (455 irreducible k-points) on 4 vCPUs (AMD EPYC), summing to 45 s.", "Together these used 2.6 vCPU-hours."]}}